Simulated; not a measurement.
{"film": "amorphous Ga–Zn oxide (Ga:Zn = 1:1)", "defect": "an oxygen vacancy", "method": "Plane-wave PAW DFT in VASP 6.6.1, with the potentials In_d, Ga_d_GW, Zn, O and H, at 450 eV, in a periodic amorphous cell of about 72 metal atoms, made self-consistent at the one k-point (¼, ¼, ¼). Each run begins with a rough one in PBEsol, which in a charged cell gives a BRMIX warning, as it starts from neutral atoms. Every run is a single point at a structure that r²SCAN relaxed in our DFT code, in a cell that a learned potential had quenched. A defect's structure is a minimum from a search about one site. It needn't be the lowest there, nor its charge the stable one. The cell has one defect for about 100 O, and a uniform background cancels any charge. Its O are matched to the perfect film's by the least movement, which also names any vacant site, and a distance from the defect is from the nearest of that site and its H. r²SCAN and LAK are meta-GGAs, and HSE06 is a screened hybrid. A shift is a core electron's binding energy, as XPS sees it, less its element's mean in the perfect cell. An initial-state shift has no hole, and is that of the depth of r²SCAN's 1s level, for the metals too. A shift with the hole comes from the cost in total energy of taking an electron from one atom's O 1s, In 3d, Ga 2p or Zn 2p shell and out of the cell, while the valence electrons relax, without spin, and the atoms and the other core electrons are held. That cost less the 1s level's depth is set against its mean over eight O, or two atoms of that metal, drawn at random from the perfect cell, and the difference is added to the initial-state shift. A defect's cell is aligned with the perfect one on the levels of the half of the atoms that lie furthest from the defect. The atoms described are any hydroxyl's O, the nearest metal to any H on metal and, where electrons are trapped, the nearby metal or pair of metals whose spheres gain most s electrons in r²SCAN. Beside an H, those must also match the metals that hold the electrons in our DFT code. If that leaves no O or no metal, the most changed one is added, which is that within 4 Å whose 1s level the defect moves most, up or down. In, Ga and Zn count as bonded to O within 2.65, 2.35 and 2.5 Å, and to H within 2.45, 2.2 and 2.25, and H to O within 1.3.", "film's_making": "The film is modelled by 8 cubic, periodic and stoichiometric cells of 162 atoms, with no surface and no hydrogen of their own. A learned potential cooled each from a melt, at 10 K/ps from 1,900 to 700 K, at no pressure. r²SCAN relaxed the cells to zero pressure, though a cube keeps a shear stress of about 1 GPa, and aged them: it put a vacancy (neutral, and +2) or a proton at each O, or a hydride beside each metal atom, relaxed, undid that and relaxed again, and kept any form that was over 0.04 eV lower with no O–O or metal–metal bond. A wider search can still find lower ones. A sputtered or ALD film isn't made so, and its structure may differ.", "known_errors": "An initial-state shift can have the wrong sign beside a defect: in our first 450 or so defects, r²SCAN's hole added 0.4 to 1.0 eV at a hydroxyl, and took 0.3 to 1.0 eV from a metal with trapped electrons, 0.2 ± 0.1 from a hydride's metal and 0.1 ± 0.2 from an O beside a vacancy. Beside a charged defect that was alone, with no free carriers, the shifts would be roughly 0.2 eV higher for each positive charge and lower for each negative one, which can be 100% of them, and that isn't added. The few drawn atoms leave the zero of the shifts with a hole unsure by about 0.04 eV, or 8% of a shift of 0.5 eV. In five defects' cells, a cutoff of 600 eV or four k-points moved r²SCAN's shifts by at most 0.01 eV, or 2% of their mean size. Between gases, such shifts were within about 5% of those of PySCF with all electrons, though each metal had only two or three gases. No larger cell was tried, and no second code has repeated a film.", "lab_check": "Against hydroxyls' measured O 1s shifts in eight crystalline hydroxides and oxyhydroxides, r²SCAN's were 14% (0.16 eV) off on average, mostly too small, which passes our bar of 25%. LAK's and HSE06's were 12% off. In amorphous InGaZnO₄, ZnGa₂O₄ and ZnAl₂O₄, seven separations of O 1s from a metal's line, less the same in that metal's own oxide, were 92% (0.23 eV) off in r²SCAN, which misses that bar, though the sources themselves scatter by 0.1 to 0.3 eV. The shifts of metal–metal bonds in GaSe and InSe had the right sign and were 33% too small, but are too few for a test. No shift at a vacancy or a hydride was checked.", "series": "XPS shifts: oxygen vacancies in amorphous Ga–Zn oxide (Ga:Zn = 1:1)", "cell": {"name": "cell 6, site 107", "atoms_with_no_defect": "Ga36 Zn36 O90", "side_Å": 12.66, "film's_density_g/cm³": 5.17}, "charge": "+2", "metals_about_the_vacant_site_in_the_perfect_film": "Ga2Zn", "atoms_within_4_Å_of_the_defect_or_described_below,_by_their_numbers_in_this_cell,_xyz_in_Å": "the vacant site: 0.00 0.00 0.00; O 84: -1.80 0.13 0.76; Ga 17: -1.44 -1.34 -0.16; Ga 4: -0.84 1.71 0.82; O 103: 1.06 1.75 0.57; Zn 53: 2.19 -1.24 -0.26; O 81: -1.47 -1.35 -1.95; O 119: 0.17 -0.78 2.93; O 146: -0.71 -2.94 0.44; O 75: 2.86 0.23 -1.15; O 160: 1.45 -1.94 -2.04; O 80: -1.11 3.10 -0.35; Ga 1: 0.00 -1.42 -3.02; Ga 26: 1.74 2.74 -0.91; Ga 30: 2.23 1.71 2.07; O 130: 2.23 -2.43 1.16; O 100: -1.43 2.06 2.51; Ga 23: 1.85 -1.39 2.78; O 151: 2.92 0.02 2.25; O 98: -2.11 1.54 -2.78; O 153: 0.97 2.72 -2.61; O 138: -3.23 -2.27 -0.19; Zn 58: -0.61 0.87 3.82", "about_this_form": ["A wider search in r²SCAN has since found a lower form at this site and charge."], "atoms": [{"line": "O 1s of atom 138", "is": "the most changed O within 4 Å", "neighbours_(and_how_many_O_each_metal_has)": "Ga at 1.92 Å (4 O), Ga at 1.94 Å (4 O), Ga at 2.02 Å (4 O), Zn at 2.05 Å (4 O)", "from_the_defect_Å": 3.96, "in_the_perfect_film": "Ga at 1.84 Å (4 O), Ga at 1.92 Å (5 O), Zn at 1.97 Å (4 O)", "moved_from_there_Å": 0.75, "initial-state_shift_in_r²SCAN_eV": 1.03, "of_which_the_change_from_the_perfect_film_eV": 1.25, "shift_with_the_hole_eV": {"r²SCAN": 1.0, "LAK": 1.0, "HSE06": 1.06}}, {"line": "Zn 2p of atom 53", "is": "the most changed metal within 4 Å", "neighbours": "O at 1.84, 1.86 and 2.05 Å; nearest metal Zn at 2.67 Å", "from_the_defect_Å": 2.53, "in_the_perfect_film": "O at 1.90, 1.95, 1.98 and 2.09 Å; nearest metal Zn at 2.80 Å", "moved_from_there_Å": 0.58, "initial-state_shift_in_r²SCAN_eV": 1.24, "of_which_the_change_from_the_perfect_film_eV": 1.2, "shift_with_the_hole_eV": {"r²SCAN": 0.99, "LAK": 0.99, "HSE06": 1.01}}], "other_atoms_within_4_Å": {"columns": "the atom (and its neighbours), its distance from the defect in Å, its initial-state shift in r²SCAN, and the change in that from the perfect film, in eV", "rows": ["O 84 (Ga2Zn) 1.96 0.48 1.01", "Ga 17 (4 O) 1.97 0.63 0.98", "Ga 4 (4 O) 2.07 0.29 0.22", "O 103 (Ga3) 2.12 0.86 0.59", "O 81 (Ga2Zn) 2.80 0.24 0.46", "O 119 (GaZn2) 3.03 -0.44 0.12", "O 146 (Ga2Zn) 3.06 0.48 0.39", "O 75 (GaZn2) 3.09 -0.03 0.32", "O 160 (GaZn3) 3.17 0.32 0.30", "O 80 (Ga2Zn) 3.31 0.24 0.12", "Ga 1 (4 O) 3.34 0.12 0.12", "Ga 26 (4 O) 3.37 0.79 0.15", "Ga 30 (4 O) 3.49 -0.01 0.21", "O 130 (GaZn3) 3.50 0.94 0.36", "O 100 (GaZn2) 3.55 -0.23 -0.10", "Ga 23 (4 O) 3.61 0.04 0.09", "O 151 (Ga2Zn) 3.69 0.17 0.13", "O 98 (GaZn2) 3.82 -0.51 0.00", "O 153 (GaZn3) 3.89 0.57 -0.03", "Zn 58 (5 O, was 4 O) 3.97 -0.47 -0.05"]}, "initial-state_shifts_in_r²SCAN_of_the_cell's_89_O": {"mean_change_from_the_perfect_film_of_the_14_within_4_Å_eV": 0.35, "greatest_eV": {"here": 1.13, "at_the_same_sites_in_the_perfect_film": 1.06}, "number_over_+0.8_eV": {"here": 8, "at_the_same_sites_in_the_perfect_film": 1}}, "rough_addition_to_the_shifts_beside_the_defect_if_it_were_alone,_with_no_background_or_free_carriers,_as_a_point_charge_in_the_film's_calculated_static_permittivity_eV": 0.49, "mean_seconds_for_one_hole_on_16_vCPUs,_with_the_last_two_starting_from_r²SCAN's_orbitals": {"the start in PBEsol": 273, "r²SCAN": 360, "LAK": 365, "HSE06": 2654}, "run_times": ["r²SCAN ground state, with core levels and field gradients, in VASP, 2 runs (161 to 162 atoms): 529 to 904 s each on 16 vCPUs (AMD EPYC).", "single points with a core hole in r²SCAN, then LAK, then HSE06, in VASP, 2 runs (161 atoms): 3,526 to 3,781 s each on 16 vCPUs (AMD EPYC).", "LAK ground state, with core levels and field gradients, in VASP (161 atoms): 691 s on 16 vCPUs (AMD EPYC).", "HSE06 ground state, with core levels and field gradients, in VASP (161 atoms): 3,022 s on 16 vCPUs (AMD EPYC)."]}